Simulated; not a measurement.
{"formula": "Sc6Ge2PSe3", "space_group": "C2/m", "property": "orbital make-up of the electronic states", "method": {"name": "r²SCAN, with Löwdin's projections of the states", "program": "our DFT code", "known_error": "In our tests on 61 crystals, our DFT code and VASP agreed within 0.05 eV on a centre and 1 point on a share nine times in ten, but another choice of orbitals often changes a share by 10 to 60% of itself, and typically moves a centre by 0.1 eV, or by 0.3 for an early metal's d and 0.7 for a metal's p."}, "notes": ["Our DFT code projects the states on free atoms' orbitals, made orthogonal by Löwdin's method, and our own script averages over energy, so counts and shares are approximate.", "A shell's centre is the mean energy of the middle 80% of its filled states, over all its element's atoms, and its marks are the means around their 10% and 90% points. Its count includes its share of the bonds, so a formally empty shell has one too.", "Energies are from the Fermi level, and states are counted down to −17 eV. A shell may have gaps between its marks, so its centre is a mean and needn't be a level. Weight in a distant band can pull a mark far out, and the centre too.", "Densities of states are of both spins, and are converged to about 5%, except beside narrow peaks and in dips. Those at the Fermi level are averaged over about 0.1 eV, so beside a steep edge they take in its tail.", "The rest of the states lies in shells that aren't named, such as most elements' outer s, or in no orbital, as between the atoms. Most metals' empty p shells aren't projected on, so their neighbours' counts and shares take in part of that weight.", "The d shell of Sc is wide enough to take in part of the neighbours' states, so its weight in the filled states and at the Fermi level can be too high.", "These states are calculated without spin–orbit coupling, which would split Se 4p."], "structure": {"cell": {"a": 16.903, "b": 3.851, "c": 7.768, "beta": 103.94}, "sites": [["Sc", "4i", 0.1616, 0, 0.0906], ["Sc", "4i", 0.1688, 0, 0.5755], ["Sc", "4i", 0.4959, 0, 0.7627], ["Ge", "4i", 0.3335, 0, 0.6675], ["P", "2a", 0, 0, 0], ["Se", "2c", 0, 0, 0.5], ["Se", "4i", 0.3341, 0, 0.1656]], "relaxed_in": "r²SCAN", "starting_structure": "a calculated one from the Alexandria database"}, "values": {"filled_shells": {"Sc 3d": {"electrons_per_atom": 1.8, "centre_eV": -2.83, "lower_mark_eV": null, "upper_mark_eV": -0.7}, "Ge 4s": {"electrons_per_atom": 1.4, "centre_eV": -8.53, "lower_mark_eV": -9.1, "upper_mark_eV": -6.9}, "Ge 4p": {"electrons_per_atom": 3.4, "centre_eV": -2.0, "lower_mark_eV": -4.2, "upper_mark_eV": -1.0}, "P 3p": {"electrons_per_atom": 4.1, "centre_eV": -3.36, "lower_mark_eV": -5.0, "upper_mark_eV": -2.3}, "Se 4p": {"electrons_per_atom": 4.8, "centre_eV": -4.51, "lower_mark_eV": -5.7, "upper_mark_eV": -3.0}}, "states_at_the_fermi_level_per_eV_per_atom": 0.2, "mean_states_per_eV_per_atom_in_ranges_from_the_fermi_level": {"−1.5 to 0 eV": 0.3, "−0.3 to 0 eV": 0.18, "0 to 0.3 eV": 0.28, "0 to 1.5 eV": 0.56}, "shares_at_the_fermi_level_percent": {"Sc 3d": 80, "Ge 4p": 8, "Se 4p": 5, "P 3p": 1, "the rest": 5}, "states_at_the_fermi_level_per_eV_per_atom_of_its_element": {"Sc 3d": 0.33, "Ge 4s": 0.001, "Ge 4p": 0.092, "P 3p": 0.036, "Se 4p": 0.042}}, "ground_state": {"method": "r²SCAN", "program": "our DFT code", "energy_above_hull_meV_per_atom": 0, "magnetic_order": "none"}, "notes_on_the_results": {"notes": ["Part of Sc 3d lies far down, among the s bands, which pull its lower mark down to −7.5 eV, so that isn't given as a value.", "Within 1.5 eV of the Fermi level the density of states, per eV and atom and averaged over about 0.1 eV, is highest (1.17) at the upper end of that range. Within 1.5 eV of the Fermi level it is lowest (0.12) at −0.45 eV."]}, "run_times": {"this_property": ["Our DFT code, r²SCAN single point with density of states (12 atoms, 500 k-points, 2,916-point k-mesh for the density of states): 1.7 min on 16 vCPUs (AMD EPYC)."]}}